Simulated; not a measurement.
{"formula": "Sr2GeSe4", "space_group": "P2_1", "property": "refractive index and optical absorption", "method": {"name": "r²SCAN+rVV10 by independent particles, moved to HSE06's gap, without excitons, local fields, phonons or spin–orbit coupling", "program": "dft", "known_error": "In our tests on 54 crystals with direct gaps over 1.2 eV, it missed the refractive index measured below the gap by 3% on average, while Abbe numbers were about a quarter too high, and absorption near the edge was often only half the measured."}, "notes": ["The onsets share the error of HSE06's gap. In our tests on 150 semiconductors to which it gave 1 to 4 eV, HSE06 missed the measured gap by 0.3 eV on average, and was up to about 1 eV too narrow in ionic ones.", "The remaining notes are on the crystal's structure and ground state.", "The gap in r²SCAN+rVV10 is typically 20 to 30% too narrow, by our tests."], "caution": "Some of these results are doubtful; see the notes after them.", "structure": {"cell": {"a": 6.966, "b": 7.119, "c": 8.424, "beta": 107.99}, "sites": [["Sr", "2a", 0.2237, 0, 0.0549], ["Sr", "2a", 0.2555, 0.0113, 0.5646], ["Ge", "2a", 0.2275, 0.4688, 0.8034], ["Se", "2a", 0.0204, 0.7307, 0.2648], ["Se", "2a", 0.0243, 0.739, 0.7488], ["Se", "2a", 0.4112, 0.4251, 0.0855], ["Se", "2a", 0.4198, 0.4398, 0.6189]], "relaxed_in": "r²SCAN+rVV10", "starting_structure": "a calculated one from the Open Quantum Materials Database"}, "values": {"refractive_index_at_long_wavelengths": 2.37, "electronic_permittivity": 5.61, "refractive_index_at_589_nm": 2.53, "refractive_index_at_589_nm_by_polarisation": {"at 35° from c": 2.52, "at 53° from a": 2.53, "along b": 2.53}, "birefringence_at_long_wavelengths": 0.017, "birefringence_at_589_nm": 0.014, "abbe_number": null, "onset_of_direct_absorption_at_1_per_μm_eV": 2.65, "onset_above_band_gap_eV": 0.05, "onset_of_direct_absorption_at_10_per_μm_eV": 3.21, "direct_absorption_at_589_nm_per_μm": 0, "efficiency_of_an_ideal_solar_cell_0.5_μm_thick_by_direct_absorption_percent": 9.1}, "ground_state": {"method": "r²SCAN+rVV10", "program": "dft", "energy_above_hull_meV_per_atom": 7, "magnetic_order": "none"}, "notes_on_the_results": {"notes": ["Every transition is moved up by 0.53 eV, which makes the least direct gap 2.60 eV, as in HSE06. That is also its band gap.", "The transition across r²SCAN+rVV10's least direct gap, at Γ, is allowed: its Kane energy 2|p|²/m is 1.32 eV, as a mean over polarisations.", "Some polarisation reaches 1 per μm at 2.61 eV, and at 2.94 eV all of them do, a spread of 0.33 eV. The first polarisation lies along b and the last at 4° from c, 90° apart.", "Up to 10 eV, the mean ε₂, smoothed by 0.1 eV, has peaks of 3.2 at 3.9 eV and 11 at 6.7 eV.", "The mean index rises by 0.1715 from 656 to 486 nm, for an Abbe number of 8.9, which doesn't count, since the crystal absorbs at or near those wavelengths.", "Sunlight (AM1.5G) offers 5.0 mA/cm² above the band gap of 2.60 eV, of which a film 500 nm thick on a mirror, with no reflection at its front, absorbs 4.3. With only the radiative loss of a perfect absorber with that gap, a film's efficiency would be 9.1%.", "Spin–orbit coupling, which is left out, narrows the band gap by 0.07 eV, and may move the onsets by as much.", "The remaining notes are on the crystal's structure and ground state.", "The crystal lies 7 meV per atom above another structure of this formula, a measured one (COD 1536638) in space group Ama2."]}, "run_times": {"this_property": ["HSE06 single point with band energies (14 atoms, 24 k-points, bands at 3 k-points): 37 s on 16 vCPUs (AMD EPYC).", "r²SCAN+rVV10 single point with independent-particle optics (14 atoms, 48 k-points, 24-point k-mesh for the optics, 189 bands, k·p interpolation between the k-points): 1.8 min on 4 vCPUs (AMD EPYC).", "r²SCAN+rVV10 single point with independent-particle optics (14 atoms, 48 k-points, 1 k-point for the optics, 46 empty bands): 65 s on 4 vCPUs (AMD EPYC).", "Together these used 21 vCPU-minutes."]}}